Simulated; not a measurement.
{"formula": "Co2CrGa", "space_group": "Fm-3m", "property": "vacancy", "of": {"defect": "Co vacancy", "charge": 0}, "method": {"name": "r²SCAN supercell, relaxed in a fixed cell", "program": "dft", "known_error": "In 25 pure metals the vacancy's energy was 0.3 eV from the measured one on average and up to 1.1 eV off; no alloy or metallic compound was checked, and of magnetic compounds only two oxides, whose O vacancies were 0.3 and 0.9 eV too high."}, "notes": ["It is in a ferromagnetic supercell of 64 atoms that repeats every 9.8 Å.", "The remaining notes are on the crystal's structure and ground state.", "r²SCAN puts the magnetic metals Cr, Fe and Co too low in energy beside many of their compounds, so one that has been made can seem unstable, most of all where that element is among its competing phases.", "r²SCAN can give a metal moments that are too large, or that the real one lacks, and can choose the wrong order."], "caution": "Some of these results are doubtful; see the notes after them.", "values": {"formation_energy_with_its_atom_put_in_its_element_eV": 1.43, "the_same_with_no_atom_moved_eV": 1.56, "element_as": "ferromagnetic fcc Co (space group Fm-3m, lower in r²SCAN than its usual form)", "change_of_net_moment_muB": 1.2}, "structure": {"cell": {"a": 5.674}, "sites": [["Co", "8c", 0.25, 0.25, 0.25], ["Cr", "4a", 0, 0, 0], ["Ga", "4b", 0.5, 0.5, 0.5]], "relaxed_in": "r²SCAN", "starting_structure": "a measured one from the Crystallography Open Database"}, "ground_state": {"method": "r²SCAN", "program": "dft", "energy_above_hull_meV_per_atom": 35, "magnetic_order": "ferromagnetic"}, "notes_on_the_results": {"notes": ["Relaxing moves the nearest atoms: 4 Cr by 0.02 Å inwards; 4 Ga by 0.08 Å inwards; 6 Co by 0.04 Å outwards.", "A learned potential (PET-OMat) gave DFT its first guess, and found no other low minimum by pushing the atoms around this vacancy.", "The crystal lies above a mixture that has elemental Co, so Co's chemical potential in it may be above the element's, which would raise the energy by as much.", "The remaining notes are on the crystal's structure and ground state.", "Its volume ends 7% smaller than in the measured structure from which it began, which is beyond the usual error."]}, "run_times": {"this_property": ["The learned potential PET-OMat, relaxations of a supercell with a vacancy (63 atoms, 1 defect position): 22 s on 16 vCPUs (Intel Xeon).", "r²SCAN relaxation in a fixed cell, 2 runs (3×3×3 k-mesh, spin-polarised, 4 steps): 27 s (63 atoms) and 28 s (64 atoms) on 16 vCPUs (AMD EPYC).", "r²SCAN single point, 2 runs (4 atoms, spin-polarised): 6 s (432 k-points) and 15 s (3,456 k-points) on 4 vCPUs (Intel Xeon).", "r²SCAN single point, 2 runs (63 atoms, spin-polarised): 67 s (3×3×3 k-mesh) and 97 s (6×6×6 k-mesh) on 16 vCPUs.", "Together these used 66 vCPU-minutes.", "Its runs, timed or not, include those on the perfect crystal, but not any shared ones behind its element's energy."]}}